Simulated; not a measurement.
{"formula": "Ba2AgNi3F12", "space_group": "C2/m", "property": "magnetic ordering temperature, exchange couplings and magnons", "method": {"name": "r²SCAN+U (U = 2.4 eV on Ni) fit to collinear orders' energies, with a classical Monte Carlo", "program": "The DFT code and UppASD 6.0.2", "known_error": "On oxides and fluorides with a U it was mostly too low, and came within a quarter of the measured ordering temperature for 7 of 9 in our first test but only 1 of 11 in a second, where it gave 0.1 to 2 times the measured one, and it was far too high for a ferromagnetic iodide."}, "notes": ["The couplings are from the energies of collinear orders, with the relaxed crystal held. 24 runs were made, in cells of up to 36 atoms. The k-meshes have 36 to 72 points.", "In a ferrimagnet the Curie–Weiss temperature describes only the susceptibility far above the transition, and says little about the transition itself.", "The Curie–Weiss temperature is much rougher than an ordering temperature, and can have the wrong sign where couplings compete.", "A coupling's neighbours are the number of such pairs that an atom of its first site has, on average.", "With a U the couplings and magnons may still be too strong. Classical spins order too low, which can hide that in the temperature.", "An element's sites are numbered as they come in the structure.", "The remaining notes are on the crystal's structure and ground state.", "r²SCAN+U can choose the wrong magnetic order, or give one to a crystal that really has none."], "caution": "The crystal's structure or ground state is in some doubt; see the notes after the results.", "structure": {"cell": {"a": 11.837, "b": 7.143, "c": 7.249, "beta": 123.72}, "sites": [["Ag", "2a", 0, 0, 0], ["Ba", "4i", 0.3947, 0, 0.6452], ["Ni", "2c", 0, 0, 0.5], ["Ni", "4e", 0.25, 0.25, 0], ["F", "4i", 0.1577, 0, 0.4895], ["F", "4i", 0.325, 0, 0.0119], ["F", "8j", 0.0694, 0.2172, 0.7187], ["F", "8j", 0.16, 0.1962, 0.1663]], "relaxed_in": "r²SCAN+U (U = 2.4 eV on Ni)", "starting_structure": "a calculated one from the Alexandria database"}, "values": {"curie_temperature_K": 13, "mean_field_temperature_K": 22, "curie_weiss_temperature_K": -35, "model_keeps_the_order": true, "magnon_bandwidth_meV": 12, "spin_wave_stiffness_meV_Å2": 107, "exchange_stiffness_pJ_per_m": 0.17, "mean_spins_with_what_they_induce_μB": {"Ag": 1.0, "Ni1": 2.0, "Ni2": 2.0}, "chief_couplings": [{"pair": "Ag–Ni2", "distance_Å": 3.46, "neighbours": 4, "spins": "opposed", "J_meV": -1.19}, {"pair": "Ag–Ni2", "distance_Å": 6.12, "neighbours": 4, "spins": "opposed", "J_meV": -0.28}, {"pair": "Ni2–Ni2", "distance_Å": 3.57, "neighbours": 2, "spins": "parallel", "J_meV": -1.59}, {"pair": "Ni2–Ni2", "distance_Å": 5.92, "neighbours": 2, "spins": "parallel", "J_meV": -0.07}, {"pair": "Ni2–Ni2", "distance_Å": 6.32, "neighbours": 2, "spins": "parallel", "J_meV": -0.06}, {"pair": "Ni2–Ni2", "distance_Å": 6.91, "neighbours": 2, "spins": "parallel", "J_meV": 0.02}, {"pair": "Ag–Ni1", "distance_Å": 3.62, "neighbours": 2, "spins": "parallel", "J_meV": -0.05}, {"pair": "Ag–Ni1", "distance_Å": 6.09, "neighbours": 4, "spins": "parallel", "J_meV": 0.04}, {"pair": "Ni1–Ni2", "distance_Å": 3.63, "neighbours": 4, "spins": "opposed", "J_meV": -1.98}, {"pair": "Ni1–Ni2", "distance_Å": 6.08, "neighbours": 4, "spins": "opposed", "J_meV": 0.02}, {"pair": "Ni1–Ni2", "distance_Å": 6.22, "neighbours": 4, "spins": "opposed", "J_meV": -0.13}]}, "ground_state": {"method": "r²SCAN+U", "program": "dft", "energy_above_hull_meV_per_atom": 79, "magnetic_order": "ferrimagnetic"}, "notes_on_the_results": {"notes": ["They are fitted to E = −Σ J e·e over pairs of unit vectors, so a positive J favours parallel spins. There are 16 couplings, out to 7.1 Å, which take in those of longer bonds. Of the couplings, 5 are too small to tell from none, and taken as none. The fit has no separate term for 2 bonds within that reach, the shortest at 7.14 Å, so their couplings are either missing or taken in by others. The fit misses the energies by 0.01 meV per spin, where those energies span 7.1 meV per spin. Divalent silver is like divalent copper, for which KCuF₃ came out over four times too warm, and it has hardly been tested here.", "All of one atom's couplings add up to: Ag +5.93, Ni1 +8.45, Ni2 +3.73 meV. In such a sum each counts as positive where it favours this order. In the model, parallel spins lie 7.1 meV per spin above this order, with the structure held.", "In the model this order is stable against every small turn, so no spiral, canting or other order lies lower.", "The magnons are from linear spin-wave theory without anisotropy. Their stiffness is the geometric mean of three principal values that run from 72 to 180 meV Å².", "With the same couplings, quantum spins that all had one S would have mean-field and Curie–Weiss temperatures (S + 1)/S times as large as these classical ones. But the model's moments differ in size, and if the real spins do too, no such factor holds.", "The remaining notes are on the crystal's structure and ground state.", "The crystal's relaxation moved far from the starting structure.", "The crystal's relaxation began in space group R-3m with 18 atoms in the primitive cell, and didn't keep that symmetry.", "The crystal has moments on Ag, which has no U, and in our tests on such compounds the gap in r²SCAN+U was typically a third of HSE06's."]}, "run_times": {"this_property": ["r²SCAN+U single point, 24 runs (spin-polarised): from 13 s (18 atoms, 72 k-points) to 62 s (36 atoms, 42 k-points) on 16 vCPUs (AMD EPYC), summing to 14 min.", "UppASD, classical Heisenberg Monte Carlo temperature scan with the model's ground state and spin waves (4 spins and 34 couplings per cell, supercells of some thousands of spins): 17 s on 16 vCPUs (AMD EPYC).", "Together these used 3.7 vCPU-hours."]}}